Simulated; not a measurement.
{"formula": "TaN", "space_group": "Fm-3m", "property": "relaxed structure and ground state", "method": {"name": "r²SCAN+rVV10", "program": "dft", "spin_orbit_shift_from": {"band gap": "r²SCAN+rVV10+SOC", "formation energy": "r²SCAN+rVV10+SOC"}, "in_general": "The crystal is relaxed with density functional theory in a plane-wave PAW code, using r²SCAN+rVV10, with spin. That is r²SCAN, a meta-GGA functional, with the nonlocal rVV10 term for dispersion forces. DFT starts from a learned potential's guess (PET-MAD or PET-OMat) where that lies near the starting structure, and from the starting structure too where the guess goes far. A few collinear magnetic orders are tried wherever a moment survives, and the relaxation keeps the starting symmetry unless such an order lowers it. All this is at 0 K, for perfectly ordered crystals, without zero-point energy, spin–orbit coupling or a Hubbard U."}, "values": {"volume_Å3_per_atom": 10.56, "density_g_per_cm3": 15.34, "formation_energy_eV_per_atom": -1.047, "cohesive_energy_eV_per_atom": 7.61, "band_gap_eV": 0.0, "formation_energy_with_spin_orbit_eV_per_atom": -1.036, "band_gap_with_spin_orbit_eV": 0.0, "magnetic_order": "none"}, "structure": {"cell": {"a": 4.387}, "sites": [["Ta", "4a", 0, 0, 0], ["N", "4b", 0.5, 0.5, 0.5]], "relaxed_in": "r²SCAN+rVV10", "starting_structure": "a calculated one from the Materials Project", "before_relaxation": {"space_group": "Fm-3m", "cell": {"a": 4.423}, "sites": [["Ta", "4a", 0, 0, 0], ["N", "4b", 0.5, 0.5, 0.5]]}}, "notes_on_the_results": {"notes": ["Relaxed TaN: space group Fm-3m, 2 atoms in the primitive cell, 10.56 Å³ per atom, 15.34 g/cm³", "Neighbours: Ta has 6 N at 2.19 Å and 12 Ta at 3.10 Å [TaN₆ octahedron]. N has 6 Ta at 2.19 Å.", "Formation energy: −1.047 eV per atom, from bcc Ta (space group Im-3m) and N₂ molecules.", "Cohesive energy: 7.61 eV per atom, from free atoms. The elements' own are Ta 8.34, N 4.80. The calculated values leave out spin–orbit coupling, which lowers the cohesive energy of this crystal by 0.23 eV per atom, to 7.38. That estimate combines the change in its formation energy with those in the elements' own cohesive energies.", "Magnetism: no moments. No lower state came from starting with parallel spins.", "Band gap (r²SCAN+rVV10): none, so it is a metal. The density of states at the Fermi level, averaged over about 0.1 eV, is 0.36 per eV per atom.", "In r²SCAN+rVV10 it is a metal with spin–orbit coupling and without it. The coupling hardly changes the density of states at the Fermi level.", "In r²SCAN+rVV10 the coupling raises the formation energy by 0.011 eV per atom, to −1.036."]}, "run_times": {"this_calculation": ["r²SCAN+rVV10 single point, 4 runs (2 atoms): from 2 s (14×14×14 k-mesh, light settings) to 6 s (14×14×14 k-mesh, spin-polarised, light settings) on 4 vCPUs (Intel Xeon), summing to 14 s.", "r²SCAN+rVV10 relaxation, 2 runs (2 atoms, 4 steps): 7 s (16×16×16 k-mesh) and 12 s (21×21×21 k-mesh) on 4 vCPUs (Intel Xeon).", "r²SCAN+rVV10 single point with band energies (2 atoms, 13×13×13 k-mesh, bands at 298 k-points): 4 s on 4 vCPUs (Intel Xeon).", "r²SCAN+rVV10 single point with density of states (2 atoms, 19×19×19 k-mesh): 4 s on 4 vCPUs (Intel Xeon).", "r²SCAN+rVV10+SOC single point with density of states (2 atoms, 19×19×19 k-mesh): 14 s on 4 vCPUs (Intel Xeon).", "Together these used 3.7 vCPU-minutes."]}}